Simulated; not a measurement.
{"formula": "Sr2BiH", "space_group": "P4/nmm", "property": "electric field gradients and quadrupole couplings", "method": {"name": "r²SCAN+rVV10", "program": "dft", "known_error": "In our tests on 74 crystals, 83 quadrupole couplings of various elements lay typically 10% from the measured ones, and within 25% four times in five, though small ones can be far off."}, "notes": ["The gradients are for atoms at rest. Vzz is the tensor's principal value of largest size. A coupling is the size of eQVzz/h, for the isotope's tabulated quadrupole moment Q (Stone, IAEA, INDC(NDS)-0833, 2021, and for Bi arXiv:2503.19488). A site's number counts its element's sites in the structure's order. The gradients are calculated with harder PAW data than usual, which can change the gradients at elements other than Bi by about a tenth.", "Spin–orbit coupling is left out, which can move the gradients at and beside Bi. In our tests it moved some heavy elements' by next to nothing, and Bi's in Bi₂Se₃ by over half.", "Our tests had no ²H.", "The remaining notes are on the crystal's structure and ground state.", "Without spin–orbit coupling, the gap in r²SCAN+rVV10 of a compound of Pb, Bi or Po can be far wider than the real one, as it is in PbTe and Bi₂Te₃.", "With spin–orbit coupling a gap in r²SCAN+rVV10 is usually too narrow, so it needn't be nearer the real one than the gap without."], "values": {"sites": {"Sr1": {"Vzz_1e21_V_per_m2": -4.41, "asymmetry": 0.0, "isotope": "87Sr", "quadrupole_coupling_size_MHz": 32.6, "highest_NQR_line_MHz": 5.43}, "Sr2": {"Vzz_1e21_V_per_m2": -2.68, "asymmetry": 0.0, "isotope": "87Sr", "quadrupole_coupling_size_MHz": 19.8, "highest_NQR_line_MHz": 3.3}, "Bi": {"Vzz_1e21_V_per_m2": -0.158, "asymmetry": 0.0, "Vzz_axis": "along c (along its bonds to H and Sr)", "isotope": "209Bi", "quadrupole_coupling_size_MHz": 1.61, "highest_NQR_line_MHz": 0.269}, "H": {"Vzz_1e21_V_per_m2": -0.039, "asymmetry": 0.0, "isotope": "2H", "quadrupole_coupling_size_MHz": 0.0027, "highest_NQR_line_MHz": 0.002}}}, "structure": {"origin_choice": 2, "cell": {"a": 4.901, "c": 9.252}, "sites": [["Sr", "2a", 0.75, 0.25, 0], ["Sr", "2c", 0.25, 0.25, 0.3528], ["Bi", "2c", 0.25, 0.25, 0.7233], ["H", "2c", 0.25, 0.25, 0.0848]], "relaxed_in": "r²SCAN+rVV10", "starting_structure": "a calculated one, made by putting other elements into a structure from the Materials Project or the Crystallography Open Database and relaxing it with the learned potential PET-OMat"}, "ground_state": {"method": "r²SCAN+rVV10", "program": "dft", "energy_above_hull_meV_per_atom": 0, "magnetic_order": "none"}, "notes_on_the_results": {"notes": ["By Löwdin's projections, Bi's p orbital along the axis of Vzz holds 1.32 electrons, and the two across it 1.33 each on average. These counts move charge from anions to cations, so they compare only between sites with like neighbours, and to about 0.03 electron. In our tests an imbalance of under 0.2 electron followed the gradient poorly."]}, "run_times": {"this_property": ["r²SCAN+rVV10 single point with electric field gradients (8 atoms, 192 k-points, 800 eV cutoff): 30 s on 4 vCPUs (Intel Xeon).", "r²SCAN+rVV10 single point (8 atoms, 192 k-points): 17 s on 4 vCPUs (Intel Xeon).", "Together these used 3.1 vCPU-minutes."]}}